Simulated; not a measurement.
{"formula": "C4H16Br3CeO4", "space_group": "P-1", "property": "electric field gradients and quadrupole couplings", "method": {"name": "r²SCAN+rVV10", "program": "dft", "known_error": "In our tests on 74 crystals, none a known magnet or with a U, 83 quadrupole couplings lay typically 10% from the measured ones, but small ones can be far off, and in four salts with nearly degenerate d orbitals Fe's Mössbauer splittings were mostly 1.6 to 3 times too large."}, "notes": ["The gradients are for atoms at rest. Vzz is the tensor's principal value of largest size. A coupling is the size of eQVzz/h, for the isotope's tabulated quadrupole moment Q (Stone, IAEA, INDC(NDS)-0833, 2021). A site's number counts its element's sites in the structure's order.", "Spin–orbit coupling is left out, which can move the gradients at and beside Ce. In our tests it moved some heavy elements' by next to nothing, and Bi's in Bi₂Se₃ by over half.", "The gradients are those of the magnetic state, whose order, uneven filling of the orbitals or slight distortion can give a site a gradient or an asymmetry that the structure's symmetry forbids. Where it makes a site's atoms differ, the largest is given. An NQR line leaves out the hyperfine field of that order, which would split it.", "Our tests had no ²H. Where water or a CH₃, NH₃ or NH₄ group turns, a measured coupling is an average, and can be far smaller.", "The remaining notes are on the crystal's structure and ground state.", "r²SCAN leaves the 4f electron of trivalent Ce at the Fermi level, which can make an insulator a metal. A partly filled 4f shell has several states in r²SCAN, and a calculation can end in one that is up to 0.1 eV per atom above the lowest.", "r²SCAN+rVV10 can choose the wrong magnetic order, or give one to a crystal that really has none."], "caution": "Some of these results are doubtful; see the notes after them.", "values": {"sites": {"Ce": {"Vzz_1e21_V_per_m2": null}, "H1": {"Vzz_1e21_V_per_m2": 2.74, "asymmetry": 0.09, "isotope": "2H", "quadrupole_coupling_size_MHz": 0.19, "highest_NQR_line_MHz": 0.146}, "H2": {"Vzz_1e21_V_per_m2": 2.69, "asymmetry": 0.09, "isotope": "2H", "quadrupole_coupling_size_MHz": 0.186, "highest_NQR_line_MHz": 0.143}, "H3": {"Vzz_1e21_V_per_m2": 2.77, "asymmetry": 0.09, "isotope": "2H", "quadrupole_coupling_size_MHz": 0.191, "highest_NQR_line_MHz": 0.148}, "H4": {"Vzz_1e21_V_per_m2": 3.55, "asymmetry": 0.16, "isotope": "2H", "quadrupole_coupling_size_MHz": 0.245, "highest_NQR_line_MHz": 0.194}, "H5": {"Vzz_1e21_V_per_m2": 2.76, "asymmetry": 0.09, "isotope": "2H", "quadrupole_coupling_size_MHz": 0.191, "highest_NQR_line_MHz": 0.147}, "H6": {"Vzz_1e21_V_per_m2": 3.47, "asymmetry": 0.15, "isotope": "2H", "quadrupole_coupling_size_MHz": 0.24, "highest_NQR_line_MHz": 0.189}, "H7": {"Vzz_1e21_V_per_m2": 2.69, "asymmetry": 0.09, "isotope": "2H", "quadrupole_coupling_size_MHz": 0.186, "highest_NQR_line_MHz": 0.144}, "H8": {"Vzz_1e21_V_per_m2": 2.73, "asymmetry": 0.09, "isotope": "2H", "quadrupole_coupling_size_MHz": 0.189, "highest_NQR_line_MHz": 0.146}, "H9": {"Vzz_1e21_V_per_m2": 2.78, "asymmetry": 0.09, "isotope": "2H", "quadrupole_coupling_size_MHz": 0.192, "highest_NQR_line_MHz": 0.149}, "H10": {"Vzz_1e21_V_per_m2": 2.71, "asymmetry": 0.09, "isotope": "2H", "quadrupole_coupling_size_MHz": 0.187, "highest_NQR_line_MHz": 0.145}, "H11": {"Vzz_1e21_V_per_m2": 2.77, "asymmetry": 0.1, "isotope": "2H", "quadrupole_coupling_size_MHz": 0.191, "highest_NQR_line_MHz": 0.148}, "H12": {"Vzz_1e21_V_per_m2": 2.76, "asymmetry": 0.09, "isotope": "2H", "quadrupole_coupling_size_MHz": 0.191, "highest_NQR_line_MHz": 0.147}, "H13": {"Vzz_1e21_V_per_m2": 3.67, "asymmetry": 0.15, "isotope": "2H", "quadrupole_coupling_size_MHz": 0.254, "highest_NQR_line_MHz": 0.199}, "H14": {"Vzz_1e21_V_per_m2": 2.76, "asymmetry": 0.09, "isotope": "2H", "quadrupole_coupling_size_MHz": 0.191, "highest_NQR_line_MHz": 0.147}, "H15": {"Vzz_1e21_V_per_m2": 3.62, "asymmetry": 0.15, "isotope": "2H", "quadrupole_coupling_size_MHz": 0.25, "highest_NQR_line_MHz": 0.197}, "H16": {"Vzz_1e21_V_per_m2": 2.73, "asymmetry": 0.09, "isotope": "2H", "quadrupole_coupling_size_MHz": 0.189, "highest_NQR_line_MHz": 0.146}, "C1": {"Vzz_1e21_V_per_m2": 4.5, "asymmetry": 0.1}, "C2": {"Vzz_1e21_V_per_m2": 4.76, "asymmetry": 0.04}, "C3": {"Vzz_1e21_V_per_m2": 4.82, "asymmetry": 0.1}, "C4": {"Vzz_1e21_V_per_m2": 4.92, "asymmetry": 0.12}, "O1": {"Vzz_1e21_V_per_m2": -16.9, "asymmetry": 0.78, "isotope": "17O", "quadrupole_coupling_size_MHz": 10.5, "highest_NQR_line_MHz": 2.87}, "O2": {"Vzz_1e21_V_per_m2": -16.6, "asymmetry": 0.82, "isotope": "17O", "quadrupole_coupling_size_MHz": 10.3, "highest_NQR_line_MHz": 2.8}, "O3": {"Vzz_1e21_V_per_m2": -16.6, "asymmetry": 0.79, "isotope": "17O", "quadrupole_coupling_size_MHz": 10.3, "highest_NQR_line_MHz": 2.81}, "O4": {"Vzz_1e21_V_per_m2": -16.4, "asymmetry": 0.77, "isotope": "17O", "quadrupole_coupling_size_MHz": 10.2, "highest_NQR_line_MHz": 2.8}, "Br1": {"Vzz_1e21_V_per_m2": -8.89, "asymmetry": 0.52, "Vzz_axis": "at 50° to the line to its nearest atom, an H", "isotope": "79Br", "quadrupole_coupling_size_MHz": 66.3, "highest_NQR_line_MHz": 34.6}, "Br2": {"Vzz_1e21_V_per_m2": 8.73, "asymmetry": 0.99, "isotope": "79Br", "quadrupole_coupling_size_MHz": 65.2, "highest_NQR_line_MHz": 37.5}, "Br3": {"Vzz_1e21_V_per_m2": -8.98, "asymmetry": 0.92, "Vzz_axis": "at 88° to the line to its nearest atom, an H", "isotope": "79Br", "quadrupole_coupling_size_MHz": 67.0, "highest_NQR_line_MHz": 37.9}}}, "structure": {"cell": {"a": 8.306, "b": 8.719, "c": 10.424, "alpha": 112.4, "beta": 91.58, "gamma": 106.38}, "sites": [["Ce", "2i", 0.1647, 0.2759, 0.1803], ["H", "2i", 0.0083, 0.4118, 0.8763], ["H", "2i", 0.0191, -0.0249, 0.3576], ["H", "2i", 0.0141, 0.8303, 0.5221], ["H", "2i", 0.0817, 0.5391, 0.6646], ["H", "2i", 0.1292, 0.3468, 0.7394], ["H", "2i", 0.1587, 0.9811, 0.8072], ["H", "2i", 0.2164, 0.5509, 0.8863], ["H", "2i", 0.1912, 0.023, 0.6139], ["H", "2i", 0.2416, 0.733, 0.3689], ["H", "2i", 0.3466, 0.8388, 0.2633], ["H", "2i", 0.4017, 0.8811, 0.7153], ["H", "2i", 0.3545, 0.7687, 0.8279], ["H", "2i", 0.4068, 0.5878, 0.1386], ["H", "2i", 0.4695, 0.0369, 0.1188], ["H", "2i", 0.4942, 0.3469, 0.358], ["H", "2i", 0.4661, 0.7891, 0.3798], ["C", "2i", 0.0656, 0.9449, 0.6202], ["C", "2i", 0.1, 0.458, 0.816], ["C", "2i", 0.3468, 0.7462, 0.31], ["C", "2i", 0.456, 0.8457, 0.7923], ["O", "2i", 0.024, 0.5388, 0.7453], ["O", "2i", 0.0783, 0.8834, 0.7282], ["O", "2i", 0.3227, 0.5761, 0.2008], ["O", "2i", 0.4315, 0.2511, 0.2699], ["Br", "2i", 0.1268, 0.8829, 0.0548], ["Br", "2i", 0.2488, 0.4695, 0.4955], ["Br", "2i", 0.3588, 0.2502, 0.9382]], "relaxed_in": "r²SCAN+rVV10", "starting_structure": "a measured one from the Crystallography Open Database"}, "ground_state": {"method": "r²SCAN+rVV10", "program": "dft", "energy_above_hull_meV_per_atom": 118, "magnetic_order": "ferromagnetic", "kind_of_order_is_decided_in_this_method": false}, "notes_on_the_results": {"notes": ["In 10²¹ V/m², Vzz comes out as −7.68 (asymmetry 0.97) at Ce. That isn't given as a value, since the f shell may be partly filled, and this calculation can't be relied on for which of its orbitals are filled.", "By Löwdin's projections, Br1's p orbital along the axis of Vzz holds 1.89 electrons, and the two across it 1.79 each on average; Br2's p orbital along the axis of Vzz holds 1.78 electrons, and the two across it 1.90 each on average; Br3's p orbital along the axis of Vzz holds 1.92 electrons, and the two across it 1.82 each on average. These counts move charge from anions to cations, so they compare only between sites with like neighbours, and to about 0.03 electron. In our tests an imbalance of under 0.2 electron followed the gradient poorly.", "Where the asymmetry is near 1, Vzz's sign and axis say little.", "The remaining notes are on the crystal's structure and ground state.", "The magnetic order is undecided, since the lowest states are too close to rank with confidence.", "Beside the open 4f shell of trivalent Ce, the gap in r²SCAN+rVV10 usually opens at the 4f levels, and one of this size was typically a third of HSE06's in our tests."]}, "run_times": {"this_property": ["r²SCAN+rVV10 single point with electric field gradients (56 atoms, 72 k-points, spin-polarised): 19 min on 16 vCPUs (Intel Xeon).", "r²SCAN+rVV10 single point (56 atoms, 72 k-points, spin-polarised): 13 min on 16 vCPUs (Intel Xeon).", "Together these used 8.3 vCPU-hours."]}}